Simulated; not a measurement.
{"material": "P6₃/m Nb₃Te₄(10-10) on Fm-3m Th(100)", "family": "joints between two conductors", "design": {"substrate": "Th", "film": "Nb3Te4", "fit": 1}, "method": "One abrupt interface between two stoichiometric slabs in vacuum, at 0 K, with the film strained to the substrate. Indices are on the axes of each space group's standard setting. Each crystal was relaxed beforehand in r²SCAN+rVV10 in VASP. The learned potential PET-MAD ranked its faces and endings, and with D3 chose the arrangement, and but for magnetic metals and some other magnets set the film's thinning and inner displacements and each slab's far face, which DFT holds as they are. r²SCAN+rVV10 in our DFT code (PAW, 480 eV, dipole correction) relaxed up to 6 Å on each side of the interface, and the same atoms of each slab alone, for up to three pairs of endings. The values are those of the pair with the highest work of separation less the cost of its two cuts, which is the potential's less what the bare slabs gain in DFT.", "check_against_measurements": {"summary": "The works were compared with published values for 30 pairs. The 6 pairs of solid elements, whose values rest on estimated surface energies, were 0.27 J/m² off (root mean square), but the 24 of a metal on a carbide, nitride or boride, mostly measured as liquid drops and then raised by 28% (the median by which the solid metals' calculated surface energies exceed their liquids' measured surface tensions), were 1.3 J/m² too high on average, and their differences hardly beat predicting none (1.15 against 1.26 J/m²). The work functions of 41 faces, nearly all of elements, were 0.31 eV off, and 0.11 eV too low on average. Works between other compounds, and the distance, are unchecked. About a fifth of the library was added after this comparison: most of its magnets, ordered alloys and semimetals, every crystal of over 24 atoms, and those with Pr, Nd or a noble gas.", "properties": {"work of separation": {"bar": "missed, with an error in a change of 1.18 J/m², against a bar of 0.45 and 1.44 for predicting no change", "least_change_taken_as_resolved": "1.45 J/m²"}, "contact potential": {"bar": "missed, with an error in a change of 0.41 eV, against a bar of 0.30 and 0.82 for predicting no change", "least_change_taken_as_resolved": "0.45 eV"}}}, "warnings": ["Nothing tests how far the two crystals would react in time, or whether this interface could be grown. Other faces, endings or oxygen contents can give very different values."], "substrate": {"formula": "Th", "space_group": "Fm-3m", "lattice_lengths_A": [5.022, 5.022, 5.022], "face": "(100)", "cells_in_the_ending": 1, "outer_planes_before_relaxing": "Th, Th at 2.5 Å", "bare_work_function_eV": 3.53}, "film": {"formula": "Nb3Te4", "space_group": "P6_3/m", "lattice_lengths_A": [10.752, 10.752, 3.648], "face": "(10-10)", "cells_in_the_ending": 1, "outer_planes_before_relaxing": "Nb, Te at 0.3 Å, Te at 1.5 Å, Nb at 1.9 Å", "on_the_relaxed_bare_face": "each element's outermost atom lies at a depth of 0.0 Å for Nb and 0.0 Å for Te", "note": "The lattice lengths are the unstrained crystal's, and the bare levels the strained film's.", "bare_work_function_eV": 3.61}, "fit": "1 cell of Nb₃Te₄(10-10) on 3 of Th(100), with [0001] along [011], in 37.8 Å² and 43 atoms; the film is strained by −0.9% and −2.7% in the plane and +1.7% along its normal", "values": {"work_of_separation_J_per_m2": 2.07, "shortest_distance_across_A": 3.2, "contact_potential_eV": 0.07}, "standard_errors": {}, "definitions": {"work_of_separation_J_per_m2": "The energy to part the interface into two relaxed slabs, with the film still strained.", "shortest_distance_across_A": "The shortest distance between an atom of the substrate and one of the film.", "contact_potential_eV": "The film's work function less the substrate's, on the bare faces that join."}, "search": ["the learned potential PET-MAD, with D3's dispersion, relaxed 32 placings of 2 pairs of endings, and has a work of separation of 2.04 J/m² for this one", "Nb₃Te₄ ends, before relaxing and in one cell of its face, in Nb, Te at 0.3 Å, Te at 1.5 Å, Nb at 1.9 Å"], "other_endings": ["in the same DFT with Nb₃Te₄ ending in Te, Te₂ at 0.6 Å, Nb at 1.1 Å, Nb₂ at 2.1 Å, which ranks 0.34 J/m² behind: contact potential +1.11 eV and work of separation 1.75 J/m², with a bare work function of 4.65 eV for Nb₃Te₄ and Te–Th nearest across (its joined cell's furthest atom, of Th, moved 0.28 Å)"], "bonding": "shortest distance across 3.20 Å (Nb–Th, the film's atom first); contacts within 1.17 times their covalent radii and 0.7 Å of both atoms' shortest: Nb–Th 10.6 per nm² at 3.20–3.23 Å, Te–Th 13.2 per nm² at 3.25–3.52 Å", "structure": {"cell_A": [[3.551, 0.0, 0.0], [0.0, 10.653, 0.0], [0.0, 0.0, 43.2]], "symbols": "Th Th Th Th Th Th Th Th Th Th Th Th Th Th Th Te Te Te Nb Nb Nb Nb Te Te Te Nb Te Te Nb Te Te Te Nb Nb Nb Nb Te Te Te Nb Te Te Nb", "substrate_atoms": 15, "positions_from_the_learned_potential_A": [[0.0, 0.01, 7.36], [1.78, 1.78, 9.68], [0.0, 0.0, 12.03], [1.79, 1.86, 14.4], [0.02, 10.58, 16.61], [0.0, 3.56, 7.36], [1.78, 5.33, 9.68], [-0.0, 3.55, 12.03], [1.74, 5.35, 14.49], [3.53, 3.64, 16.93], [0.0, 7.11, 7.36], [1.78, 8.88, 9.68], [-0.0, 7.1, 12.03], [1.81, 8.74, 14.41], [0.04, 7.11, 17.16], [1.8, 4.42, 35.84], [0.02, 1.17, 35.52], [0.02, 7.82, 35.28], [1.79, 9.83, 34.54], [0.02, 5.07, 33.84], [1.79, 2.62, 33.72], [0.02, 8.69, 32.57], [1.8, 0.12, 31.98], [1.8, 6.49, 32.1], [0.02, 3.3, 31.69], [0.02, 5.74, 29.92], [0.02, 8.53, 29.61], [1.79, 4.29, 28.36], [1.8, 7.08, 28.05], [1.79, 9.64, 26.4], [0.02, 6.43, 25.86], [0.02, 2.2, 25.79], [1.8, 4.25, 25.31], [0.02, 10.23, 24.34], [1.8, 7.92, 24.17], [0.02, 3.26, 23.2], [1.8, 5.31, 22.7], [1.8, 1.07, 22.64], [0.02, 8.5, 22.13], [0.02, 0.33, 20.51], [0.02, 3.23, 20.13], [1.8, 9.35, 19.01], [1.79, 1.62, 18.72]], "relaxed_positions_A": [[0.0, 0.01, 7.36], [1.78, 1.78, 9.68], [0.0, 0.0, 12.03], [1.78, 1.82, 14.5], [0.01, 10.61, 16.76], [0.0, 3.56, 7.36], [1.78, 5.33, 9.68], [0.0, 3.55, 12.03], [1.77, 5.33, 14.51], [3.55, 3.63, 17.09], [0.0, 7.11, 7.36], [1.78, 8.88, 9.68], [0.0, 7.1, 12.03], [1.79, 8.85, 14.44], [0.0, 7.2, 17.02], [1.79, 4.35, 36.02], [0.02, 1.1, 35.7], [0.01, 7.75, 35.46], [1.79, 9.76, 34.72], [0.01, 5.0, 34.02], [1.79, 2.56, 33.9], [0.01, 8.63, 32.75], [1.79, 0.06, 32.16], [1.79, 6.42, 32.28], [0.01, 3.24, 31.87], [0.01, 5.67, 30.11], [0.01, 8.46, 29.79], [1.79, 4.22, 28.54], [1.79, 7.01, 28.23], [1.79, 9.58, 26.58], [0.01, 6.37, 26.04], [0.01, 2.14, 25.97], [1.79, 4.19, 25.49], [0.01, 10.16, 24.52], [1.79, 7.85, 24.35], [0.01, 3.23, 23.39], [1.79, 5.27, 22.9], [1.79, 1.03, 22.83], [0.01, 8.46, 22.31], [0.01, 0.31, 20.69], [0.01, 3.18, 20.31], [1.79, 9.33, 19.18], [1.79, 1.6, 18.86]], "largest_force_eV_per_A": 0.068}, "run_times": ["structure search with the learned potential PET-MAD and D3 (43 atoms): 111 s on 16 vCPUs (AMD EPYC).", "r²SCAN+rVV10 relaxation of a slab in our DFT code, 4 runs (28 to 43 atoms): 56 to 333 s each on 16 vCPUs (Intel Xeon).", "r²SCAN+rVV10 single point of a slab in our DFT code, 4 runs (28 to 43 atoms): 59 to 156 s each on 16 vCPUs (Intel Xeon).", "r²SCAN+rVV10 relaxation of a slab in our DFT code (15 atoms): 115 s on 16 vCPUs (Intel Xeon).", "r²SCAN+rVV10 single point of a slab in our DFT code (15 atoms): 91 s on 16 vCPUs (Intel Xeon)."]}